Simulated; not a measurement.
{"formula": "Sr2AgSi", "space_group": "P2_1/m", "property": "relaxed structure and formation energy", "method": {"name": "r²SCAN", "program": "dft", "known_error": "On alloys and other crystals with few anions or none in our tests, it missed measured formation enthalpies by 0.05 eV per atom and volumes by 1.5% on average. Its competing phases and elements may have used any of our builds. Put on one zero, their energies agreed within 0.13 meV per atom in nine of ten, but about one magnetic run in fifty ended in another state."}, "notes": ["A learned potential took the relaxation's first steps, and DFT finished it. No distortion of lower symmetry was looked for, except any that an order of spins or orbitals brings, so the crystal may be unstable against one.", "The hull is built from a list of measured and predicted phases of these elements, in the same method. Most of those were relaxed by a learned potential and then loosely by DFT, which in a few left the potential's cell as it was.", "In our tests the cohesive energies of 22 transition metals missed by 0.4 eV per atom on average, and a compound carries its elements' errors in proportion.", "The states at the Fermi level are averaged over about 0.1 eV.", "A label such as Sr1 counts that element's sites, in the structure's order.", "The formation energy is relative to fcc Sr (ferromagnetic in r²SCAN, unlike the real metal; the moments lower that metal by about 8 meV per Sr atom), fcc Ag and diamond Si.", "Our list of phases has no other structure of this formula, so none was compared."], "values": {"formation_energy_eV_per_atom": -0.361, "energy_above_hull_meV_per_atom": 57, "cohesive_energy_eV_per_atom": 3.14, "band_gap_eV": 0.0, "states_at_fermi_level_per_eV_per_atom": 0.63, "unenhanced_sommerfeld_coefficient_mJ_per_K2_per_mol_of_atoms": 1.49, "density_g_per_cm3": 4.28, "volume_Å3_per_atom": 30.16, "magnetic_order": "none", "dimensions_of_bonding": 3, "is_polar": false, "nearest_neighbours_Å": {"Ag–Si": 2.67, "Sr–Ag": 3.15}, "neighbours": {"Sr1": "4 Ag (1 at 3.15, 2 at 3.39 and 1 at 3.61 Å), 3 Si (1 at 3.25 and 2 at 3.36 Å) and 6 Sr (2 at 3.93, 2 at 4.09 and 2 at 4.15 Å)", "Sr2": "3 Ag (1 at 3.18 and 2 at 3.39 Å), 4 Si (1 at 3.28, 2 at 3.35 and 1 at 3.37 Å) and 6 Sr (4 at 4.07 and 2 at 4.09 Å)", "Ag": "2 Si at 2.67 Å (120° apart) and 7 Sr at 3.15 to 3.61 Å", "Si": "2 Ag at 2.67 Å (120° apart) and 7 Sr at 3.25 to 3.37 Å"}, "lowest_mixture_of_other_formulas": [{"formula": "SrAg", "space_group": "Pnma", "share_of_atoms": 0.5, "formation_energy_eV_per_atom": -0.289, "structure_is_from": "the Materials Project"}, {"formula": "SrSi", "space_group": "Cmcm", "share_of_atoms": 0.5, "formation_energy_eV_per_atom": -0.547, "structure_is_from": "the Materials Project"}], "energy_above_that_mixture_meV_per_atom": 57}, "structure": {"cell": {"a": 6.211, "b": 4.633, "c": 8.878, "beta": 109.16}, "sites": [["Sr", "2e", 0.2066, 0.25, 0.4318], ["Sr", "2e", 0.7154, 0.25, 0.926], ["Ag", "2e", 0.6727, 0.25, 0.2736], ["Si", "2e", 0.1569, 0.25, 0.7852]], "relaxed_in": "r²SCAN", "before_relaxation": {"source": "a calculated one from the Alexandria database", "space_group": "P2_1/m", "cell": {"a": 6.224, "b": 4.652, "c": 8.897, "beta": 109.15}, "sites": [["Sr", "2e", 0.206, 0.25, 0.4302], ["Sr", "2e", 0.7179, 0.25, 0.9272], ["Ag", "2e", 0.6674, 0.25, 0.2745], ["Si", "2e", 0.157, 0.25, 0.785]]}}, "notes_on_the_results": {"notes": ["No moments survive from a start with parallel spins. The first, coarse run had moments, which died in the relaxation."]}, "run_times": {"relaxation_and_ground_state": ["The learned potential PET-MAD, first guess at the structure, which DFT may not use (8 atoms): 14 s on 4 vCPUs (AMD EPYC).", "r²SCAN single point, 2 runs (8 atoms): 6 s (150 k-points, light settings) and 11 s (36 k-points, spin-polarised) on 4 vCPUs (AMD EPYC).", "r²SCAN single point, 2 runs (8 atoms): 7 s (150 k-points, spin-polarised, light settings) and 9 s (378 k-points) on 16 vCPUs (AMD EPYC).", "r²SCAN relaxation (8 atoms, 160 k-points, spin-polarised, 5 steps): 30 s on 16 vCPUs (AMD EPYC).", "r²SCAN single point with band energies (8 atoms, 200 k-points, bands at 272 k-points): 10 s on 16 vCPUs (AMD EPYC).", "Together these used 17 vCPU-minutes."]}}